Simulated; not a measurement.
{"formula": "BaMo2(PO4)3", "space_group": "R-3c", "property": "magnetic ground state among collinear orders", "method": {"name": "r²SCAN+U (U = 2.7 eV on Mo)", "program": "dft", "known_error": "On oxides and halides with a U in our tests, it told rightly whether a magnet has a net moment or is an antiferromagnet in 158 of 184, missed measured ordered moments by 0.3 μB on average, and gave an order to 10 of 11 that really have none. Its competing phases and elements may have used one too. Put on one zero, their energies agreed within 0.13 meV per atom in nine of ten, but about one magnetic run in fifty ended in another state."}, "notes": ["The moments are spins alone, and a site's is that within a sphere whose radius is about 0.4 of its atom's shortest bond. That holds only a third to three quarters of a 4d or 5d ion's spin.", "The polarisation is averaged over about 0.1 eV."], "caution": "Some of these results are doubtful; see the notes after them.", "values": {"magnetic_order": "ferromagnetic", "kind_of_order_is_decided_in_this_method": false, "net_moment_μB_per_formula_unit": 5.0, "magnetisation_T": 0.23, "site_moments_μB": {"Mo": 1.47}, "spin_polarisation_at_fermi_level_percent": 100, "whole_band_gap_of_the_insulating_spin_eV": 4.96, "list_of_orders": [{"order": "parallel spins", "energy_meV_per_magnetic_atom": 0}, {"order": "spins opposed in none of the Mo–Mo pairs at 4.75 Å, none at 5.01 Å and all at 5.09 Å", "energy_meV_per_magnetic_atom": 3.0}, {"order": "spins opposed in none of the Mo–Mo pairs at 4.75 Å, all at 5.01 Å and half at 5.09 Å", "energy_meV_per_magnetic_atom": 5.7}, {"order": "spins opposed in all of the Mo–Mo pairs at 4.75 Å, all at 5.01 Å and half at 5.09 Å", "energy_meV_per_magnetic_atom": 14.6}]}, "structure": {"cell": {"a": 8.637, "c": 23.912}, "sites": [["Ba", "6b", 0, 0, 0], ["Mo", "12c", 0, 0, 0.1507], ["P", "18e", 0.2872, 0, 0.25], ["O", "36f", 0.0248, 0.1946, 0.9057], ["O", "36f", 0.0473, 0.2168, 0.1979]], "relaxed_in": "r²SCAN+U (U = 2.7 eV on Mo)", "starting_structure": "a measured one from the Crystallography Open Database"}, "ground_state": {"method": "r²SCAN+U", "program": "dft", "energy_above_hull_meV_per_atom": 22}, "notes_on_the_results": {"notes": ["By their coarse meshes of k-points, the list's energies can be several meV off.", "Its volume ends 6% larger than in the measured structure from which it began, which is beyond the usual error.", "The magnetic order is undecided, since the lowest states are too close to rank with confidence. One of them has opposed spins and no net moment, and the values are for another.", "This is the lowest state found from 12 collinear starts. The list's distances and energies, per Mo, are from rougher runs with fewer k-points, on the structure relaxed from parallel spins. With the full k-points, and relaxed only where that promised a gain, the best other state lies 3.0 meV per Mo higher. The list leaves out further states, from +16.2 up.", "In its magnetic order, a distortion strains the crystal by up to 0.7% and shifts atoms by up to 0.08 Å, which is averaged out in the structure that is given. Before that averaging, Mo has 6 O at 2.03 to 2.10 Å.", "The electrons with a U may settle in several states, and this is the lowest that a search found in this cell. A run that starts from free atoms' orbitals, with high parallel spins, ends instead in another metallic state. That lies 4 meV per atom above the lowest state that a search of the orbitals finds, with both on a starting guess that a learned potential had relaxed and DFT hadn't.", "The ground state's Fermi level lies about 0.2 eV below a gap of about 2.9 eV, with 2 holes between them for every 36 atoms. It is a half-metal, with its gap in the minority spin.", "The crystal comes out as a metal with its U, which suits insulators: a U favours moments, and an order of charges or orbitals that would open a gap can be missed."]}}